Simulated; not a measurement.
{"formula": "RbHoO2", "space_group": "R-3m", "property": "band gap under pressure", "method": {"name": "r²SCAN, from cells of slightly less and more volume with the shape and atoms relaxed, at 0 K", "program": "our DFT code", "known_error": "In our tests of r²SCAN on nine mostly stiff crystals without moments, the gap's dE/d ln V was on average 1.0 eV from the measured one and its dE/dP 7 meV per GPa, though a soft crystal's error per GPa can be many times that; none of those tests used our PAW files with 4f in the core."}, "notes": ["With 4f held in the core, the band edges are those of the other electrons, and the real crystal may have a 4f level between them.", "The remaining notes are on the crystal's structure and ground state.", "Ho is calculated as trivalent, with its 4f electrons held in the core, so their moment and levels are left out. Its PAW file is pslibrary's, regenerated with an added f projector that was set by agreement with VASP.", "The gap in r²SCAN is usually too narrow, but the 4f levels that are left out, above all Pr's and Tb's, can really lie inside a wide gap, and make the real one narrower still."], "caution": "Some of these results are doubtful; see the notes after them.", "structure": {"cell": {"a": 3.456, "c": 19.498}, "sites": [["Rb", "3a", 0, 0, 0], ["Ho", "3b", 0, 0, 0.5], ["O", "6c", 0, 0, 0.225]], "relaxed_in": "r²SCAN", "starting_structure": "a measured one from the Crystallography Open Database"}, "values": {"gap_slope_with_pressure_meV_per_GPa": 9.5, "gap_slope_with_log_volume_eV": -0.86, "least_direct_gap_slope_with_log_volume_eV": -0.23, "hydrostatic_bulk_modulus_GPa": 90.4}, "ground_state": {"method": "r²SCAN", "program": "our DFT code", "energy_above_hull_meV_per_atom": 0, "band_gap_eV": 4.11, "magnetic_order_without_4f_moments": "none"}, "notes_on_the_results": {"notes": ["With 2% less and more volume (steps of 0.02 in ln V), and the shape and atoms relaxed, the pressure changes by +1.89 and −1.72 GPa, which is a bulk modulus of 90.4 GPa. Each 1% of volume changes a by 0.29% and c by 0.42%.", "The r²SCAN gap changes by +15 meV when squeezed and by −19 meV when stretched, so dE/d ln V is −0.86 eV and dE/dP is 9.5 meV per GPa.", "The least direct gap changes by +2 meV when squeezed and by −8 meV when stretched, so its dE/d ln V is −0.23 eV and its dE/dP is 2.6 meV per GPa. The two sides differ, so that slope is rough.", "A slope of under 1 eV in the volume is within the method's error, so even its sign is unsure."]}, "run_times": {"this_property": ["Our DFT code, r²SCAN relaxation in a fixed cell, 5 runs (4 atoms, 578 k-points): from 8 s (1 step) to 14 s (3 steps) on 4 vCPUs (AMD EPYC), summing to 55 s.", "Our DFT code, r²SCAN single point with band energies, 3 runs (4 atoms, 196 k-points, bands at 57 k-points): 5 to 7 s each on 4 vCPUs (AMD EPYC), summing to 18 s.", "Together these used 4.9 vCPU-minutes."]}}